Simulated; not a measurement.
{"formula": "KNb4O5F", "space_group": "P4/mmm", "property": "electric field gradients and quadrupole couplings", "method": {"name": "r²SCAN", "program": "dft", "known_error": "In our tests on 74 crystals, 83 quadrupole couplings of various elements lay typically 10% from the measured ones, and within 25% four times in five, though small ones can be far off."}, "notes": ["The gradients are for atoms at rest. Vzz is the tensor's principal value of largest size. A coupling is the size of eQVzz/h, for the isotope's tabulated quadrupole moment Q (Stone, IAEA, INDC(NDS)-0833, 2021). A site's number counts its element's sites in the structure's order."], "caution": "Some of these results are doubtful; see the notes after them.", "values": {"sites": {"K": {"Vzz_1e21_V_per_m2": -1.07, "asymmetry": 0.0, "isotope": "39K", "quadrupole_coupling_size_MHz": 1.56, "highest_NQR_line_MHz": 0.779}, "Nb1": {"Vzz_1e21_V_per_m2": -13.7, "asymmetry": 0.51, "Vzz_axis": "at right angles to c", "isotope": "93Nb", "quadrupole_coupling_size_MHz": 106, "highest_NQR_line_MHz": 17.3}, "Nb2": {"Vzz_1e21_V_per_m2": -0.5, "asymmetry": 0.0, "Vzz_axis": "along c (towards a neighbouring F)", "isotope": "93Nb", "quadrupole_coupling_size_MHz": 3.89, "highest_NQR_line_MHz": 0.648}, "O1": {"Vzz_1e21_V_per_m2": -2.16, "asymmetry": 0.0, "isotope": "17O", "quadrupole_coupling_size_MHz": 1.34, "highest_NQR_line_MHz": 0.401}, "O2": {"Vzz_1e21_V_per_m2": 1.23, "asymmetry": 0.89, "isotope": "17O", "quadrupole_coupling_size_MHz": 0.763, "highest_NQR_line_MHz": 0.206}, "F": {"Vzz_1e21_V_per_m2": 8.48, "asymmetry": 0.0}}}, "structure": {"cell": {"a": 4.162, "c": 8.38}, "sites": [["K", "1a", 0, 0, 0], ["Nb", "2e", 0, 0.5, 0.5], ["Nb", "2h", 0.5, 0.5, 0.2619], ["O", "1b", 0, 0, 0.5], ["O", "4i", 0, 0.5, 0.2493], ["F", "1c", 0.5, 0.5, 0]], "relaxed_in": "r²SCAN", "starting_structure": "a measured one from the Crystallography Open Database"}, "ground_state": {"method": "r²SCAN", "program": "dft", "energy_above_hull_meV_per_atom": 0, "magnetic_order": "none"}, "notes_on_the_results": {"notes": ["At Nb2, a coarser mesh of k-points changes the gradient by 18%.", "By Löwdin's projections, Nb1's d orbitals hold 3.87 electrons, and dxy + dx²−y² − (dxz + dyz)/2 − dz² is −0.91, with z along the axis of Vzz; Nb2's d orbitals hold 3.57 electrons, and dxy + dx²−y² − (dxz + dyz)/2 − dz² is −0.56, with z along the axis of Vzz. These counts move charge from anions to cations, so they compare only between sites with like neighbours, and to about 0.03 electron. A positive imbalance makes Vzz more positive, but uneven p orbitals, which aren't counted, often outweigh it.", "At K, O1, O2 and F, a coarser mesh of k-points may change the gradient by up to a quarter, or by 0.04 × 10²¹ V/m² where it is small.", "Where the asymmetry is near 1, Vzz's sign and axis say little."]}, "run_times": {"this_property": ["r²SCAN single point with electric field gradients, 2 runs (11 atoms): 15 s (576 k-points) and 21 s (1,210 k-points) on 4 vCPUs (AMD EPYC).", "r²SCAN single point (11 atoms, 576 k-points): 22 s on 4 vCPUs (AMD EPYC).", "Together these used 3.9 vCPU-minutes."]}}